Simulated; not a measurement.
{"formula": "PbSO4", "space_group": "Pnma", "property": "band gap under pressure", "method": {"name": "r²SCAN, from cells of slightly less and more volume with the shape and atoms relaxed, at 0 K", "program": "dft", "known_error": "In our tests of r²SCAN on nine mostly stiff crystals without moments, the gap's dE/d ln V was on average 1.0 eV from the measured one and its dE/dP 7 meV per GPa, though a soft crystal's error per GPa can be many times that."}, "notes": ["The slopes leave out spin–orbit coupling, which can change them.", "The remaining notes are on the crystal's structure and ground state.", "The gap in r²SCAN is typically 20 to 30% too narrow, by our tests.", "With spin–orbit coupling a gap in r²SCAN is usually too narrow, so it needn't be nearer the real one than the gap without."], "caution": "Some of these results are doubtful; see the notes after them.", "values": {"gap_slope_with_pressure_meV_per_GPa": null, "gap_slope_with_log_volume_eV": null, "least_direct_gap_slope_with_log_volume_eV": -3.64, "hydrostatic_bulk_modulus_GPa": 53.4}, "measured": ["Measured: bulk modulus 59 GPa (synchrotron X-ray diffraction in a diamond anvil cell)."], "structure": {"cell": {"a": 8.456, "b": 5.417, "c": 6.983}, "sites": [["Pb", "4c", 0.1914, 0.25, 0.1696], ["S", "4c", 0.065, 0.25, 0.6822], ["O", "4c", 0.1957, 0.25, 0.5408], ["O", "4c", 0.4087, 0.25, 0.9081], ["O", "8d", 0.0815, 0.0264, 0.806]], "relaxed_in": "r²SCAN", "starting_structure": "a measured one from the Crystallography Open Database"}, "ground_state": {"method": "r²SCAN", "program": "dft", "energy_above_hull_meV_per_atom": 0, "band_gap_eV": 4.69, "band_gap_with_spin_orbit_eV": 4.14, "magnetic_order": "none"}, "notes_on_the_results": {"notes": ["With 2% less and more volume (steps of 0.02 in ln V), and the shape and atoms relaxed, the pressure changes by +1.22 and −0.92 GPa, which is a bulk modulus of 53.4 GPa. Each 1% of volume changes a by 0.27%, b by 0.35% and c by 0.38%.", "The r²SCAN gap changes by +59 meV when squeezed and by −38 meV when stretched. Those make no single slope. The squeezed side alone gives a dE/d ln V of −2.97 eV and the stretched side −1.90, and neither counts as a result.", "The least direct gap changes by +86 meV when squeezed and by −60 meV when stretched, so its dE/d ln V is −3.64 eV and its dE/dP is 68.2 meV per GPa.", "Its elastic constants didn't settle whether the structure is mechanically stable, and these results are for it with its symmetry kept."]}, "run_times": {"this_property": ["r²SCAN relaxation in a fixed cell, 6 runs (24 atoms, 120 k-points): from 11 s (1 step) to 44 s (6 steps) on 16 vCPUs, summing to 2.1 min.", "r²SCAN single point with band energies, 3 runs (24 atoms, 36 k-points): from 6 s to 9 s (both of those: bands at 50 k-points) on 16 vCPUs (AMD EPYC), summing to 22 s.", "Together these used 40 vCPU-minutes."]}}